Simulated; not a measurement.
{"formula": "LaPd3", "space_group": "Pm-3m", "property": "electron–phonon coupling and superconductivity", "method": {"name": "Harmonic phonons and their coupling to the electrons by linear response in r²SCAN, without spin–orbit coupling, and then the isotropic Eliashberg equations, with an assumed μ* of 0.13, the conventional value (arXiv:cond-mat/9604124), which we take at the phonons' root mean square energy", "program": "dft", "known_error": "In our tests on 39 superconductors it gave 0.3 to 5.5 times the measured transition temperature, and typically 1.3 times, on 20 its λ was typically 1.5 times the value inferred from experiment, and a few metals that hardly superconduct, or don't, got transitions of up to 12 K."}, "notes": ["The mesh of phonons stands for a supercell 13 Å wide. The electrons' smearing of 0.4 eV, with which the phonons were calculated, can hide a weak charge-density wave. For the sums over the Fermi surface, the phonons and their coupling were interpolated onto a much denser mesh.", "A transition temperature of zero means that none was found down to 0.1 K."], "caution": "Some of these results are doubtful; see the notes after them.", "structure": {"cell": {"a": 4.201}, "sites": [["La", "1a", 0, 0, 0], ["Pd", "3c", 0, 0.5, 0.5]], "relaxed_in": "r²SCAN", "starting_structure": "a measured one from the Crystallography Open Database"}, "values": {"electron_phonon_coupling_lambda": 0.13, "lambda_by_the_element_that_moves": {"La": 0.04, "Pd": 0.09}, "three_lowest_branches_share_of_lambda_percent": 39, "most_strongly_coupled_share_of_the_zone_that_gives_half_of_lambda_percent": 38, "superconducting_temperature_K": 0.0, "superconducting_temperature_at_other_mu_star_K": {"0.10": 0, "0.16": 0}, "superconducting_temperature_anisotropic_K": 0.0, "sommerfeld_coefficient_with_phonon_enhancement_mJ_per_K2_per_mol_of_formula_units": 2.5, "states_of_both_spins_at_fermi_level_per_eV_per_atom": 0.23, "plasma_energy_eV": 4.6, "root_mean_square_fermi_speed_1e6_m_per_s": 0.81, "coupling_weighted_logarithmic_mean_phonon_energy_meV": 12, "coupling_weighted_root_mean_square_phonon_energy_meV": 13, "lambda_times_mean_square_phonon_energy_meV2": 22, "phonon_energy_below_which_half_of_lambda_lies_meV": 11, "highest_phonon_energy_meV": 20}, "measured": ["Measured: Sommerfeld coefficient 0.07 mJ/(K²·mol of atoms) (polycrystal, low-temperature specific heat).", "Measured: Sommerfeld coefficient 0.4185 mJ/(K²·mol of atoms) (AuCu3 type, fit including spin-fluctuation T^2 ln T term, low-temperature heat capacity)."], "ground_state": {"method": "r²SCAN", "program": "dft", "energy_above_hull_meV_per_atom": 0, "magnetic_order": "none"}, "notes_on_the_results": {"notes": ["With an eighth of the points on the mesh for the Fermi surface, λ comes out within 1%. The full mesh's density of states is within 3% of the converged one. The phonons' own mesh wasn't refined. The phonons were calculated directly at none of the wavevectors that would double the primitive cell, so an instability there could be missed.", "The remaining notes are on the crystal's structure and ground state.", "Learned potentials relaxed some other structures of this formula and put them higher, and DFT didn't calculate them, so one may still be lower."]}, "run_times": {"this_property": ["r²SCAN single point (4 atoms, 128 k-points): 3 s on 4 vCPUs (AMD EPYC 9R45).", "r²SCAN relaxation, 2 runs (4 atoms): 6 s (500 k-points, 3 steps) and 11 s (2,916 k-points, 2 steps) on 4 vCPUs (Intel Xeon).", "r²SCAN DFPT electron–phonon coupling with its ground state, Boltzmann resistivity and Eliashberg equations (4 atoms, 9×9×9 k-mesh, 3×3×3 q-mesh, 24×24×24 fine k- and q-mesh): 5.7 min on 16 vCPUs (Intel Xeon).", "Together these used 92 vCPU-minutes."]}}